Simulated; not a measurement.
{"material": "amorphous Mg₀.₅Zr₀.₅O₀.₉₁N₀.₃₉ on GaN", "family": "amorphous insulators on GaN and silicon carbide", "design": {"channel": "GaN", "host": "Zr", "guest": "Mg", "share": 0.5, "nitrogen": 0.3}, "what": "one periodic stack of amorphous Mg₀.₅Zr₀.₅O₀.₉₁N₀.₃₉ and GaN(0001), with two interfaces", "formula": "Ga120Mg26Zr26H18N142O54", "method": "Quenched from the melt with the learned potential PET-MAD, and partly relaxed in r²SCAN with the channel's inner planes held. The barriers use this stack's line-up, HSE06 edges for the channel, and dielectric-dependent PBE0 edges for the vibrating glass. The channel is two mirrored halves, whose backs are capped with hydrogen and face each other across a gap.", "check_against_measurements": {"summary": "Barriers for holes were compared with 18 photoemission values from three groups, mostly of simple oxides on GaN. A change of insulator within one group's values was 0.63 eV off, against 1.03 eV for predicting no change, but among the metal oxides alone it was hardly better than predicting no change. Barriers for electrons failed the same check (1.6 eV off, no better than no change), and oxynitrides, the interface's own dipole and the other properties are unchecked.", "properties": {"barrier for holes": {"bar": "missed, with an error in a change of 0.63 eV, where 0.5 was allowed and predicting no change gives 1.03", "least_change_taken_as_resolved": "0.65 eV"}}, "failed": {"barrier for electrons": "an error in a change of 1.63 eV, against a bar of 0.50 and 1.60 for predicting no change"}}, "known_limit": "Against 12 measured cases on GaN and SiC, ten of this method's conduction edges were within about 0.8 eV, as often high as low. MgO's was about 3 eV too low, and that of an oxide of Al and Ti 1.5 eV too high. So a change in the barrier for electrons between insulators was no better than predicting none.", "caveats": ["By our own rule, a cell is partly crystallised if its cations' strongest Bragg peak is over half a perfect crystal's. Glassy ones have 0.15 to 0.4 of it, and some lie between.", "The hybrid's gaps of these glasses can miss those of real films by about 2 eV either way. Silica's is 9.9 eV against a measured 8.9 (Afanas'ev and Stesmans, 2000), and MgO's barriers on GaN are 2.3 eV for holes and 0.1 for electrons, against a measured 1.2 and 2.8 (Supardan and colleagues, 2019)."], "why_null": "On GaN, this method put the conduction edge about 3 eV too low for MgO, and 1.5 eV too high for an oxide of Al and Ti, so it gives no barrier for electrons for insulators like those.", "against_photoemission": "This very pair wasn't compared. In the check's MgO on GaN, the insulator's conduction edge over the channel's valence edge is 2.91 eV below one group's measured value, and the barrier for holes is 1.12 eV above one group's measured value. In the check's ZrO₂ on GaN, the insulator's conduction edge over the channel's valence edge is 0.32 eV below one group's measured value, and the barrier for holes is 0.75 eV above one group's measured value. Nitrogen moves the valence edge, and this design may miss by another amount.", "quench_ps": 13.8, "partly_crystallised": false, "strongest_bragg_peak_of_the_cations": 0.38, "barriers_ev": {"electrons": null, "holes": -0.337}, "r2scan_gap_at_one_k_point_ev": 1.655, "largest_force_left_ev_angstrom": 0.072, "structure_from_learned_potential": {"lattice_angstrom": [[9.567, 5.524, 0.0], [-9.567, 5.524, 0.0], [0.0, 0.0, 46.686]], "sites_fractional": [["Ga", 0.9974, 0.5033, 0.6016], ["Ga", 0.1673, 0.8373, 0.5993], ["Ga", 0.999, 0.0051, 0.5996], ["Ga", 0.1648, 0.3381, 0.6012], ["Ga", 0.3325, 0.6693, 0.6001], ["Ga", 0.3326, 0.1709, 0.6008], ["Ga", 0.4983, 0.5021, 0.6004], ["Ga", 0.6672, 0.8375, 0.5996], ["Ga", 0.5003, 0.0067, 0.5995], ["Ga", 0.6656, 0.3383, 0.6026], ["Ga", 0.8311, 0.6681, 0.5994], ["Ga", 0.8321, 0.1717, 0.601], ["N", 0.1649, 0.6683, 0.5873], ["N", 0.333, 0.0051, 0.5868], ["N", 0.1672, 0.1727, 0.5874], ["N", 0.3318, 0.5021, 0.5872], ["N", 0.4987, 0.8374, 0.5871], ["N", 0.499, 0.336, 0.5874], ["N", 0.6642, 0.6684, 0.5868], ["N", 0.8325, 0.0056, 0.5867], ["N", 0.6669, 0.1728, 0.5873], ["N", 0.8322, 0.5018, 0.5871], ["N", 0.9992, 0.8365, 0.5869], ["N", 0.9992, 0.3378, 0.5878], ["Ga", 0.1661, 0.6662, 0.5452], ["Ga", 0.3335, 0.0009, 0.5449], ["Ga", 0.1672, 0.1678, 0.5453], ["Ga", 0.3331, 0.4999, 0.5452], ["Ga", 0.4997, 0.8337, 0.5451], ["Ga", 0.5003, 0.3336, 0.5455], ["Ga", 0.666, 0.6664, 0.545], ["Ga", 0.8333, 0.001, 0.545], ["Ga", 0.6671, 0.168, 0.5454], ["Ga", 0.8332, 0.4997, 0.5454], ["Ga", 0.9998, 0.8337, 0.545], ["Ga", 0.0, 0.3341, 0.5456], ["N", 0.0, 0.5, 0.5316], ["N", 0.1667, 0.8333, 0.5316], ["N", 0.0, 0.0, 0.5316], ["N", 0.1667, 0.3333, 0.5316], ["N", 0.3333, 0.6667, 0.5316], ["N", 0.3333, 0.1667, 0.5316], ["N", 0.5, 0.5, 0.5316], ["N", 0.6667, 0.8333, 0.5316], ["N", 0.5, 0.0, 0.5316], ["N", 0.6667, 0.3333, 0.5316], ["N", 0.8333, 0.6667, 0.5316], ["N", 0.8333, 0.1667, 0.5316], ["Ga", 0.0, 0.5, 0.4897], ["Ga", 0.1667, 0.8333, 0.4897], ["Ga", 0.0, 0.0, 0.4897], ["Ga", 0.1667, 0.3333, 0.4897], ["Ga", 0.3333, 0.6667, 0.4897], ["Ga", 0.3333, 0.1667, 0.4897], ["Ga", 0.5, 0.5, 0.4897], ["Ga", 0.6667, 0.8333, 0.4897], ["Ga", 0.5, 0.0, 0.4897], ["Ga", 0.6667, 0.3333, 0.4897], ["Ga", 0.8333, 0.6667, 0.4897], ["Ga", 0.8333, 0.1667, 0.4897], ["N", 0.1667, 0.6667, 0.476], ["N", 0.3333, 1.0, 0.476], ["N", 0.1667, 0.1667, 0.476], ["N", 0.3333, 0.5, 0.476], ["N", 0.5, 0.8333, 0.476], ["N", 0.5, 0.3333, 0.476], ["N", 0.6667, 0.6667, 0.476], ["N", 0.8333, 1.0, 0.476], ["N", 0.6667, 0.1667, 0.476], ["N", 0.8333, 0.5, 0.476], ["N", 0.0, 0.8333, 0.476], ["N", 1.0, 0.3333, 0.476], ["Ga", 0.1667, 0.6667, 0.4341], ["Ga", 0.3333, 1.0, 0.4341], ["Ga", 0.1667, 0.1667, 0.4341], ["Ga", 0.3333, 0.5, 0.4341], ["Ga", 0.5, 0.8333, 0.4341], ["Ga", 0.5, 0.3333, 0.4341], ["Ga", 0.6667, 0.6667, 0.4341], ["Ga", 0.8333, 1.0, 0.4341], ["Ga", 0.6667, 0.1667, 0.4341], ["Ga", 0.8333, 0.5, 0.4341], ["Ga", 0.0, 0.8333, 0.4341], ["Ga", 1.0, 0.3333, 0.4341], ["N", 0.0, 0.5, 0.4204], ["N", 0.1667, 0.8333, 0.4204], ["N", 0.0, 0.0, 0.4204], ["N", 0.1667, 0.3333, 0.4204], ["N", 0.3333, 0.6667, 0.4204], ["N", 0.3333, 0.1667, 0.4204], ["N", 0.5, 0.5, 0.4204], ["N", 0.6667, 0.8333, 0.4204], ["N", 0.5, 0.0, 0.4204], ["N", 0.6667, 0.3333, 0.4204], ["N", 0.8333, 0.6667, 0.4204], ["N", 0.8333, 0.1667, 0.4204], ["Ga", 0.0, 0.5, 0.3785], ["Ga", 0.1667, 0.8333, 0.3785], ["Ga", 0.0, 0.0, 0.3785], ["Ga", 0.1667, 0.3333, 0.3785], ["Ga", 0.3333, 0.6667, 0.3785], ["Ga", 0.3333, 0.1667, 0.3785], ["Ga", 0.5, 0.5, 0.3785], ["Ga", 0.6667, 0.8333, 0.3785], ["Ga", 0.5, 0.0, 0.3785], ["Ga", 0.6667, 0.3333, 0.3785], ["Ga", 0.8333, 0.6667, 0.3785], ["Ga", 0.8333, 0.1667, 0.3785], ["N", 0.1667, 0.6667, 0.3648], ["N", 0.3333, 1.0, 0.3648], ["N", 0.1667, 0.1667, 0.3648], ["N", 0.3333, 0.5, 0.3648], ["N", 0.5, 0.8333, 0.3648], ["N", 0.5, 0.3333, 0.3648], ["N", 0.6667, 0.6667, 0.3648], ["N", 0.8333, 1.0, 0.3648], ["N", 0.6667, 0.1667, 0.3648], ["N", 0.8333, 0.5, 0.3648], ["N", 0.0, 0.8333, 0.3648], ["N", 1.0, 0.3333, 0.3648], ["H", 0.3333, 1.0, 0.3429], ["H", 0.1667, 0.1667, 0.3429], ["H", 0.3333, 0.5, 0.3429], ["H", 0.5, 0.8333, 0.3429], ["H", 0.6667, 0.6667, 0.3429], ["H", 0.6667, 0.1667, 0.3429], ["H", 0.8333, 0.5, 0.3429], ["H", 0.0, 0.8333, 0.3429], ["H", 1.0, 0.3333, 0.3429], ["Ga", 0.002, 0.5068, 0.9991], ["Ga", 0.1702, 0.8349, 0.0008], ["Ga", 0.0041, 0.0038, 0.0009], ["Ga", 0.1732, 0.3359, 0.0007], ["Ga", 0.3359, 0.6689, 0.0012], ["Ga", 0.3377, 0.1691, 0.0003], ["Ga", 0.5048, 0.5057, 0.9986], ["Ga", 0.6691, 0.8342, 0.9989], ["Ga", 0.5064, 0.9997, 0.0005], ["Ga", 0.6657, 0.3345, 0.9979], ["Ga", 0.8347, 0.6688, 0.9984], ["Ga", 0.8353, 0.171, 0.0082], ["N", 0.1681, 0.6684, 0.0143], ["N", 0.3381, 0.0023, 0.0135], ["N", 0.1702, 0.1681, 0.014], ["N", 0.3366, 0.5021, 0.0143], ["N", 0.5046, 0.8334, 0.014], ["N", 0.5013, 0.3366, 0.0132], ["N", 0.6719, 0.6705, 0.0134], ["N", 0.8362, 0.0032, 0.0138], ["N", 0.6681, 0.1701, 0.0144], ["N", 0.8336, 0.5022, 0.013], ["N", 0.0011, 0.8345, 0.013], ["N", 0.0047, 0.339, 0.0127], ["Ga", 0.167, 0.6669, 0.0559], ["Ga", 0.3337, 0.0003, 0.0556], ["Ga", 0.1678, 0.1669, 0.0559], ["Ga", 0.3349, 0.5007, 0.0558], ["Ga", 0.5007, 0.833, 0.0557], ["Ga", 0.5003, 0.3343, 0.0551], ["Ga", 0.6673, 0.6666, 0.0552], ["Ga", 0.8332, 0.998, 0.0565], ["Ga", 0.6647, 0.1674, 0.0566], ["Ga", 0.833, 0.5005, 0.0549], ["Ga", 0.9996, 0.8324, 0.0554], ["Ga", 0.003, 0.3366, 0.0563], ["N", 0.0, 0.5, 0.0693], ["N", 0.1667, 0.8333, 0.0693], ["N", 0.0, 0.0, 0.0693], ["N", 0.1667, 0.3333, 0.0693], ["N", 0.3333, 0.6667, 0.0693], ["N", 0.3333, 0.1667, 0.0693], ["N", 0.5, 0.5, 0.0693], ["N", 0.6667, 0.8333, 0.0693], ["N", 0.5, 0.0, 0.0693], ["N", 0.6667, 0.3333, 0.0693], ["N", 0.8333, 0.6667, 0.0693], ["N", 0.8333, 0.1667, 0.0693], ["Ga", 0.0, 0.5, 0.1113], ["Ga", 0.1667, 0.8333, 0.1113], ["Ga", 0.0, 0.0, 0.1113], ["Ga", 0.1667, 0.3333, 0.1113], ["Ga", 0.3333, 0.6667, 0.1113], ["Ga", 0.3333, 0.1667, 0.1113], ["Ga", 0.5, 0.5, 0.1113], ["Ga", 0.6667, 0.8333, 0.1113], ["Ga", 0.5, 0.0, 0.1113], ["Ga", 0.6667, 0.3333, 0.1113], ["Ga", 0.8333, 0.6667, 0.1113], ["Ga", 0.8333, 0.1667, 0.1113], ["N", 0.1667, 0.6667, 0.125], ["N", 0.3333, 1.0, 0.125], ["N", 0.1667, 0.1667, 0.125], ["N", 0.3333, 0.5, 0.125], ["N", 0.5, 0.8333, 0.125], ["N", 0.5, 0.3333, 0.125], ["N", 0.6667, 0.6667, 0.125], ["N", 0.8333, 1.0, 0.125], ["N", 0.6667, 0.1667, 0.125], ["N", 0.8333, 0.5, 0.125], ["N", 0.0, 0.8333, 0.125], ["N", 1.0, 0.3333, 0.125], ["Ga", 0.1667, 0.6667, 0.1669], ["Ga", 0.3333, 1.0, 0.1669], ["Ga", 0.1667, 0.1667, 0.1669], ["Ga", 0.3333, 0.5, 0.1669], ["Ga", 0.5, 0.8333, 0.1669], ["Ga", 0.5, 0.3333, 0.1669], ["Ga", 0.6667, 0.6667, 0.1669], ["Ga", 0.8333, 1.0, 0.1669], ["Ga", 0.6667, 0.1667, 0.1669], ["Ga", 0.8333, 0.5, 0.1669], ["Ga", 0.0, 0.8333, 0.1669], ["Ga", 1.0, 0.3333, 0.1669], ["N", 0.0, 0.5, 0.1806], ["N", 0.1667, 0.8333, 0.1806], ["N", 0.0, 0.0, 0.1806], ["N", 0.1667, 0.3333, 0.1806], ["N", 0.3333, 0.6667, 0.1806], ["N", 0.3333, 0.1667, 0.1806], ["N", 0.5, 0.5, 0.1806], ["N", 0.6667, 0.8333, 0.1806], ["N", 0.5, 0.0, 0.1806], ["N", 0.6667, 0.3333, 0.1806], ["N", 0.8333, 0.6667, 0.1806], ["N", 0.8333, 0.1667, 0.1806], ["Ga", 0.0, 0.5, 0.2225], ["Ga", 0.1667, 0.8333, 0.2225], ["Ga", 0.0, 0.0, 0.2225], ["Ga", 0.1667, 0.3333, 0.2225], ["Ga", 0.3333, 0.6667, 0.2225], ["Ga", 0.3333, 0.1667, 0.2225], ["Ga", 0.5, 0.5, 0.2225], ["Ga", 0.6667, 0.8333, 0.2225], ["Ga", 0.5, 0.0, 0.2225], ["Ga", 0.6667, 0.3333, 0.2225], ["Ga", 0.8333, 0.6667, 0.2225], ["Ga", 0.8333, 0.1667, 0.2225], ["N", 0.1667, 0.6667, 0.2362], ["N", 0.3333, 1.0, 0.2362], ["N", 0.1667, 0.1667, 0.2362], ["N", 0.3333, 0.5, 0.2362], ["N", 0.5, 0.8333, 0.2362], ["N", 0.5, 0.3333, 0.2362], ["N", 0.6667, 0.6667, 0.2362], ["N", 0.8333, 1.0, 0.2362], ["N", 0.6667, 0.1667, 0.2362], ["N", 0.8333, 0.5, 0.2362], ["N", 0.0, 0.8333, 0.2362], ["N", 1.0, 0.3333, 0.2362], ["H", 0.3333, 1.0, 0.2581], ["H", 0.1667, 0.1667, 0.2581], ["H", 0.3333, 0.5, 0.2581], ["H", 0.5, 0.8333, 0.2581], ["H", 0.6667, 0.6667, 0.2581], ["H", 0.6667, 0.1667, 0.2581], ["H", 0.8333, 0.5, 0.2581], ["H", 0.0, 0.8333, 0.2581], ["H", 1.0, 0.3333, 0.2581], ["Zr", 0.2892, 0.917, 0.7628], ["O", 0.356, 0.7696, 0.7439], ["Zr", 0.3697, 0.9954, 0.9395], ["N", 0.4301, 0.0979, 0.901], ["Zr", 0.3309, 0.5112, 0.6686], ["N", 0.9838, 0.1637, 0.6909], ["Zr", 0.6671, 0.1628, 0.6686], ["Zr", 0.8246, 0.1035, 0.8328], ["N", 0.0101, 0.0075, 0.7427], ["O", 0.2643, 0.8219, 0.911], ["O", 0.0116, 0.0119, 0.9611], ["N", 0.4653, 0.4909, 0.7522], ["O", 0.928, 0.5027, 0.7892], ["O", 0.0136, 0.1775, 0.8009], ["O", 0.5894, 0.2727, 0.781], ["Mg", 0.3012, 0.6292, 0.8815], ["N", 0.6223, 0.9809, 0.8527], ["O", 0.2193, 0.7554, 0.7986], ["Zr", 0.0037, 0.3372, 0.6726], ["O", 0.3051, 0.4647, 0.8611], ["O", 0.872, 0.4074, 0.9025], ["Mg", 0.6597, 0.1458, 0.7736], ["N", 0.807, 0.6665, 0.7368], ["O", 0.3331, 0.6686, 0.64], ["O", 0.1906, 0.3314, 0.9611], ["N", 0.7945, 0.8708, 0.9033], ["N", 0.71, 0.5641, 0.7984], ["Mg", 0.6743, 0.6891, 0.6608], ["Zr", 0.7265, 0.3907, 0.8107], ["Zr", 0.8175, 0.4787, 0.9375], ["O", 0.4929, 0.9691, 0.7837], ["Mg", 0.2583, 0.5996, 0.7842], ["O", 0.3442, 0.3414, 0.9135], ["N", 0.6652, 0.3503, 0.6431], ["Zr", 0.3337, 0.5098, 0.9388], ["Mg", 0.56, 0.127, 0.8662], ["O", 0.1448, 0.4694, 0.7542], ["N", 0.3215, 0.337, 0.6926], ["Mg", 0.9958, 0.8435, 0.6559], ["O", 0.6118, 0.6323, 0.8484], ["N", 0.6628, 0.3311, 0.9582], ["Zr", 0.9031, 0.6602, 0.773], ["O", 0.2354, 0.0406, 0.7898], ["Mg", 0.4255, 0.2711, 0.7663], ["Zr", 0.9931, 0.0387, 0.8772], ["O", 0.8308, 0.1767, 0.6413], ["N", 0.1699, 0.1172, 0.8508], ["O", 0.9985, 0.5268, 0.9598], ["O", 0.9982, 0.0093, 0.6388], ["O", 0.6457, 0.3199, 0.8501], ["O", 0.8195, 0.1631, 0.7506], ["O", 0.4895, 0.5002, 0.6409], ["O", 0.3282, 0.1718, 0.6414], ["O", 0.0026, 0.1673, 0.9161], ["Mg", 0.1673, 0.6753, 0.6626], ["O", 0.003, 0.6958, 0.6841], ["O", 0.3833, 0.0246, 0.8428], ["O", 0.7032, 0.8491, 0.9603], ["O", 0.6551, 0.5212, 0.6871], ["Zr", 0.6171, 0.6312, 0.7249], ["N", 0.122, 0.99, 0.908], ["O", 0.9954, 0.5101, 0.6421], ["Mg", 0.9782, 0.3344, 0.7804], ["Zr", 0.2602, 0.9578, 0.8801], ["Zr", 0.1772, 0.3012, 0.8353], ["Zr", 0.8373, 0.0416, 0.7224], ["Zr", 0.0903, 0.6203, 0.8281], ["O", 0.3363, 0.1585, 0.959], ["O", 0.829, 0.6717, 0.6392], ["Mg", 0.2693, 0.4331, 0.7302], ["Zr", 0.5086, 0.5351, 0.7985], ["Zr", 0.3218, 0.9918, 0.6678], ["O", 0.6448, 0.8267, 0.7386], ["O", 0.8301, 0.3454, 0.6876], ["N", 0.6671, 0.0032, 0.6904], ["N", 0.8434, 0.9239, 0.8434], ["O", 0.5077, 0.6764, 0.6886], ["N", 0.3596, 0.3364, 0.8081], ["N", 0.5134, 0.5289, 0.9584], ["O", 0.3467, 0.8397, 0.6842], ["O", 0.1611, 0.3443, 0.642], ["O", 0.179, 0.5151, 0.9121], ["Mg", 0.8321, 0.9979, 0.6607], ["O", 0.1274, 0.469, 0.816], ["Mg", 0.8141, 0.7194, 0.8311], ["Zr", 0.6701, 0.6851, 0.9315], ["O", 0.9044, 0.595, 0.8448], ["Mg", 0.5057, 0.3453, 0.9379], ["Mg", 0.3314, 0.1483, 0.8246], ["O", 0.517, 0.9951, 0.9615], ["Mg", 0.4942, 0.8346, 0.7117], ["N", 0.491, 0.6458, 0.9022], ["Mg", 0.5216, 0.8206, 0.7693], ["Mg", 0.5041, 0.842, 0.6561], ["Mg", 0.006, 0.3386, 0.8989], ["Mg", 0.7784, 0.4669, 0.8755], ["O", 0.3426, 0.0968, 0.74], ["Zr", 0.979, 0.8225, 0.7167], ["N", 0.1739, 0.5157, 0.6916], ["N", 0.6668, 0.513, 0.9063], ["Zr", 0.0461, 0.02, 0.7865], ["O", 0.3177, 0.655, 0.962], ["O", 0.25, 0.7338, 0.8549], ["Zr", 0.662, 0.8275, 0.8694], ["N", 0.9778, 0.2182, 0.8606], ["Zr", 0.8274, 0.5129, 0.6667], ["Zr", 0.1764, 0.1668, 0.9332], ["Zr", 0.4901, 0.3391, 0.6679], ["Mg", 0.021, 0.8535, 0.9425], ["Mg", 0.1612, 0.6291, 0.7286], ["O", 0.1545, 0.9967, 0.6862], ["O", 0.1742, 0.8382, 0.9609], ["Mg", 0.85, 0.0018, 0.9378], ["O", 0.4998, 0.0114, 0.6399], ["N", 0.0966, 0.7713, 0.7454], ["Mg", 0.4187, 0.8823, 0.8251], ["O", 0.4907, 0.1656, 0.6853], ["O", 0.8462, 0.6803, 0.9559], ["O", 0.8399, 0.8411, 0.6867], ["O", 0.6669, 0.8403, 0.639], ["O", 0.4496, 0.6851, 0.7995], ["Mg", 0.2073, 0.1301, 0.7186], ["Zr", 0.4881, 0.4876, 0.8797], ["Mg", 0.1494, 0.1663, 0.6618], ["O", 0.794, 0.2364, 0.8058], ["O", 0.1731, 0.8453, 0.6393], ["O", 0.9546, 0.8221, 0.7997], ["Mg", 0.1717, 0.6641, 0.9394]]}, "structure_after_r2scan": {"lattice_angstrom": [[9.567, 5.524, 0.0], [-9.567, 5.524, 0.0], [0.0, 0.0, 46.686]], "sites_fractional": [["Ga", 0.9963, 0.4988, 0.6017], ["Ga", 0.1659, 0.8323, 0.5995], ["Ga", 0.9978, 0.0002, 0.5999], ["Ga", 0.1633, 0.333, 0.6014], ["Ga", 0.331, 0.6644, 0.6003], ["Ga", 0.3311, 0.1659, 0.6009], ["Ga", 0.4966, 0.4972, 0.6006], ["Ga", 0.6658, 0.8324, 0.5997], ["Ga", 0.4993, 0.0019, 0.5999], ["Ga", 0.6642, 0.3332, 0.603], ["Ga", 0.8297, 0.6636, 0.5996], ["Ga", 0.8305, 0.1668, 0.6013], ["N", 0.164, 0.6641, 0.5872], ["N", 0.332, 0.0006, 0.5869], ["N", 0.1658, 0.1681, 0.5874], ["N", 0.3303, 0.4976, 0.5872], ["N", 0.4976, 0.8331, 0.5871], ["N", 0.4976, 0.3316, 0.5873], ["N", 0.6629, 0.6639, 0.5868], ["N", 0.8314, 0.0012, 0.5868], ["N", 0.6657, 0.168, 0.5873], ["N", 0.8312, 0.4978, 0.5871], ["N", 0.9981, 0.8323, 0.5869], ["N", 0.9977, 0.3331, 0.5878], ["Ga", 0.166, 0.6658, 0.5454], ["Ga", 0.3334, 0.0005, 0.5452], ["Ga", 0.167, 0.1674, 0.5455], ["Ga", 0.3329, 0.4994, 0.5454], ["Ga", 0.4996, 0.8334, 0.5454], ["Ga", 0.5002, 0.3331, 0.5457], ["Ga", 0.666, 0.6661, 0.5452], ["Ga", 0.8331, 0.0007, 0.5453], ["Ga", 0.667, 0.1676, 0.5457], ["Ga", 0.8329, 0.4991, 0.5456], ["Ga", 0.9996, 0.8332, 0.5452], ["Ga", 0.9997, 0.3334, 0.5458], ["N", 0.0, 0.5, 0.5316], ["N", 0.1667, 0.8333, 0.5316], ["N", 0.0, 0.0, 0.5316], ["N", 0.1667, 0.3333, 0.5316], ["N", 0.3333, 0.6667, 0.5316], ["N", 0.3333, 0.1667, 0.5316], ["N", 0.5, 0.5, 0.5316], ["N", 0.6667, 0.8333, 0.5316], ["N", 0.5, 0.0, 0.5316], ["N", 0.6667, 0.3333, 0.5316], ["N", 0.8333, 0.6667, 0.5316], ["N", 0.8333, 0.1667, 0.5316], ["Ga", 0.0, 0.5, 0.4897], ["Ga", 0.1667, 0.8333, 0.4897], ["Ga", 0.0, 0.0, 0.4897], ["Ga", 0.1667, 0.3333, 0.4897], ["Ga", 0.3333, 0.6667, 0.4897], ["Ga", 0.3333, 0.1667, 0.4897], ["Ga", 0.5, 0.5, 0.4897], ["Ga", 0.6667, 0.8333, 0.4897], ["Ga", 0.5, 0.0, 0.4897], ["Ga", 0.6667, 0.3333, 0.4897], ["Ga", 0.8333, 0.6667, 0.4897], ["Ga", 0.8333, 0.1667, 0.4897], ["N", 0.1667, 0.6667, 0.476], ["N", 0.3333, 1.0, 0.476], ["N", 0.1667, 0.1667, 0.476], ["N", 0.3333, 0.5, 0.476], ["N", 0.5, 0.8333, 0.476], ["N", 0.5, 0.3333, 0.476], ["N", 0.6667, 0.6667, 0.476], ["N", 0.8333, 1.0, 0.476], ["N", 0.6667, 0.1667, 0.476], ["N", 0.8333, 0.5, 0.476], ["N", 0.0, 0.8333, 0.476], ["N", 1.0, 0.3333, 0.476], ["Ga", 0.1667, 0.6667, 0.4341], ["Ga", 0.3333, 1.0, 0.4341], ["Ga", 0.1667, 0.1667, 0.4341], ["Ga", 0.3333, 0.5, 0.4341], ["Ga", 0.5, 0.8333, 0.4341], ["Ga", 0.5, 0.3333, 0.4341], ["Ga", 0.6667, 0.6667, 0.4341], ["Ga", 0.8333, 1.0, 0.4341], ["Ga", 0.6667, 0.1667, 0.4341], ["Ga", 0.8333, 0.5, 0.4341], ["Ga", 0.0, 0.8333, 0.4341], ["Ga", 1.0, 0.3333, 0.4341], ["N", 0.0, 0.5, 0.4204], ["N", 0.1667, 0.8333, 0.4204], ["N", 0.0, 0.0, 0.4204], ["N", 0.1667, 0.3333, 0.4204], ["N", 0.3333, 0.6667, 0.4204], ["N", 0.3333, 0.1667, 0.4204], ["N", 0.5, 0.5, 0.4204], ["N", 0.6667, 0.8333, 0.4204], ["N", 0.5, 0.0, 0.4204], ["N", 0.6667, 0.3333, 0.4204], ["N", 0.8333, 0.6667, 0.4204], ["N", 0.8333, 0.1667, 0.4204], ["Ga", 0.0, 0.5, 0.3785], ["Ga", 0.1667, 0.8333, 0.3785], ["Ga", 0.0, 0.0, 0.3785], ["Ga", 0.1667, 0.3333, 0.3785], ["Ga", 0.3333, 0.6667, 0.3785], ["Ga", 0.3333, 0.1667, 0.3785], ["Ga", 0.5, 0.5, 0.3785], ["Ga", 0.6667, 0.8333, 0.3785], ["Ga", 0.5, 0.0, 0.3785], ["Ga", 0.6667, 0.3333, 0.3785], ["Ga", 0.8333, 0.6667, 0.3785], ["Ga", 0.8333, 0.1667, 0.3785], ["N", 0.1667, 0.6667, 0.3648], ["N", 0.3333, 1.0, 0.3648], ["N", 0.1667, 0.1667, 0.3648], ["N", 0.3333, 0.5, 0.3648], ["N", 0.5, 0.8333, 0.3648], ["N", 0.5, 0.3333, 0.3648], ["N", 0.6667, 0.6667, 0.3648], ["N", 0.8333, 1.0, 0.3648], ["N", 0.6667, 0.1667, 0.3648], ["N", 0.8333, 0.5, 0.3648], ["N", 0.0, 0.8333, 0.3648], ["N", 1.0, 0.3333, 0.3648], ["H", 0.3333, 1.0, 0.3429], ["H", 0.1667, 0.1667, 0.3429], ["H", 0.3333, 0.5, 0.3429], ["H", 0.5, 0.8333, 0.3429], ["H", 0.6667, 0.6667, 0.3429], ["H", 0.6667, 0.1667, 0.3429], ["H", 0.8333, 0.5, 0.3429], ["H", 0.0, 0.8333, 0.3429], ["H", 1.0, 0.3333, 0.3429], ["Ga", 0.0028, 0.5063, 0.9986], ["Ga", 0.1698, 0.8334, 0.0006], ["Ga", 0.0034, 0.0017, 0.0012], ["Ga", 0.1731, 0.3347, 0.0006], ["Ga", 0.3352, 0.6671, 0.0004], ["Ga", 0.3371, 0.1668, 0.0003], ["Ga", 0.5042, 0.5035, 0.9984], ["Ga", 0.6681, 0.8315, 0.9988], ["Ga", 0.5048, 0.9976, 0.0002], ["Ga", 0.6661, 0.3328, 0.9982], ["Ga", 0.8343, 0.6665, 0.9983], ["Ga", 0.8346, 0.1696, 0.0077], ["N", 0.1686, 0.6673, 0.0142], ["N", 0.3375, 0.0004, 0.0138], ["N", 0.17, 0.1669, 0.0143], ["N", 0.3364, 0.5013, 0.0143], ["N", 0.5036, 0.8314, 0.0139], ["N", 0.5009, 0.3345, 0.0135], ["N", 0.6719, 0.6685, 0.0136], ["N", 0.8354, 0.0018, 0.014], ["N", 0.6671, 0.1672, 0.0145], ["N", 0.8347, 0.5012, 0.0131], ["N", 0.0006, 0.8325, 0.0133], ["N", 0.0043, 0.3377, 0.0127], ["Ga", 0.1671, 0.6668, 0.0555], ["Ga", 0.3337, 0.0002, 0.0554], ["Ga", 0.1679, 0.1669, 0.0557], ["Ga", 0.3349, 0.5008, 0.0554], ["Ga", 0.5004, 0.8327, 0.0554], ["Ga", 0.5001, 0.3342, 0.055], ["Ga", 0.6674, 0.6663, 0.055], ["Ga", 0.833, 0.998, 0.0563], ["Ga", 0.6644, 0.1671, 0.0564], ["Ga", 0.8332, 0.5006, 0.0548], ["Ga", 0.9994, 0.8319, 0.0552], ["Ga", 0.0029, 0.3366, 0.0559], ["N", 0.0, 0.5, 0.0693], ["N", 0.1667, 0.8333, 0.0693], ["N", 0.0, 0.0, 0.0693], ["N", 0.1667, 0.3333, 0.0693], ["N", 0.3333, 0.6667, 0.0693], ["N", 0.3333, 0.1667, 0.0693], ["N", 0.5, 0.5, 0.0693], ["N", 0.6667, 0.8333, 0.0693], ["N", 0.5, 0.0, 0.0693], ["N", 0.6667, 0.3333, 0.0693], ["N", 0.8333, 0.6667, 0.0693], ["N", 0.8333, 0.1667, 0.0693], ["Ga", 0.0, 0.5, 0.1113], ["Ga", 0.1667, 0.8333, 0.1113], ["Ga", 0.0, 0.0, 0.1113], ["Ga", 0.1667, 0.3333, 0.1113], ["Ga", 0.3333, 0.6667, 0.1113], ["Ga", 0.3333, 0.1667, 0.1113], ["Ga", 0.5, 0.5, 0.1113], ["Ga", 0.6667, 0.8333, 0.1113], ["Ga", 0.5, 0.0, 0.1113], ["Ga", 0.6667, 0.3333, 0.1113], ["Ga", 0.8333, 0.6667, 0.1113], ["Ga", 0.8333, 0.1667, 0.1113], ["N", 0.1667, 0.6667, 0.125], ["N", 0.3333, 1.0, 0.125], ["N", 0.1667, 0.1667, 0.125], ["N", 0.3333, 0.5, 0.125], ["N", 0.5, 0.8333, 0.125], ["N", 0.5, 0.3333, 0.125], ["N", 0.6667, 0.6667, 0.125], ["N", 0.8333, 1.0, 0.125], ["N", 0.6667, 0.1667, 0.125], ["N", 0.8333, 0.5, 0.125], ["N", 0.0, 0.8333, 0.125], ["N", 1.0, 0.3333, 0.125], ["Ga", 0.1667, 0.6667, 0.1669], ["Ga", 0.3333, 1.0, 0.1669], ["Ga", 0.1667, 0.1667, 0.1669], ["Ga", 0.3333, 0.5, 0.1669], ["Ga", 0.5, 0.8333, 0.1669], ["Ga", 0.5, 0.3333, 0.1669], ["Ga", 0.6667, 0.6667, 0.1669], ["Ga", 0.8333, 1.0, 0.1669], ["Ga", 0.6667, 0.1667, 0.1669], ["Ga", 0.8333, 0.5, 0.1669], ["Ga", 0.0, 0.8333, 0.1669], ["Ga", 1.0, 0.3333, 0.1669], ["N", 0.0, 0.5, 0.1806], ["N", 0.1667, 0.8333, 0.1806], ["N", 0.0, 0.0, 0.1806], ["N", 0.1667, 0.3333, 0.1806], ["N", 0.3333, 0.6667, 0.1806], ["N", 0.3333, 0.1667, 0.1806], ["N", 0.5, 0.5, 0.1806], ["N", 0.6667, 0.8333, 0.1806], ["N", 0.5, 0.0, 0.1806], ["N", 0.6667, 0.3333, 0.1806], ["N", 0.8333, 0.6667, 0.1806], ["N", 0.8333, 0.1667, 0.1806], ["Ga", 0.0, 0.5, 0.2225], ["Ga", 0.1667, 0.8333, 0.2225], ["Ga", 0.0, 0.0, 0.2225], ["Ga", 0.1667, 0.3333, 0.2225], ["Ga", 0.3333, 0.6667, 0.2225], ["Ga", 0.3333, 0.1667, 0.2225], ["Ga", 0.5, 0.5, 0.2225], ["Ga", 0.6667, 0.8333, 0.2225], ["Ga", 0.5, 0.0, 0.2225], ["Ga", 0.6667, 0.3333, 0.2225], ["Ga", 0.8333, 0.6667, 0.2225], ["Ga", 0.8333, 0.1667, 0.2225], ["N", 0.1667, 0.6667, 0.2362], ["N", 0.3333, 1.0, 0.2362], ["N", 0.1667, 0.1667, 0.2362], ["N", 0.3333, 0.5, 0.2362], ["N", 0.5, 0.8333, 0.2362], ["N", 0.5, 0.3333, 0.2362], ["N", 0.6667, 0.6667, 0.2362], ["N", 0.8333, 1.0, 0.2362], ["N", 0.6667, 0.1667, 0.2362], ["N", 0.8333, 0.5, 0.2362], ["N", 0.0, 0.8333, 0.2362], ["N", 1.0, 0.3333, 0.2362], ["H", 0.3333, 1.0, 0.2581], ["H", 0.1667, 0.1667, 0.2581], ["H", 0.3333, 0.5, 0.2581], ["H", 0.5, 0.8333, 0.2581], ["H", 0.6667, 0.6667, 0.2581], ["H", 0.6667, 0.1667, 0.2581], ["H", 0.8333, 0.5, 0.2581], ["H", 0.0, 0.8333, 0.2581], ["H", 1.0, 0.3333, 0.2581], ["Zr", 0.2844, 0.8931, 0.7633], ["O", 0.3512, 0.7456, 0.7442], ["Zr", 0.3649, 0.9906, 0.9389], ["N", 0.4349, 0.1058, 0.902], ["Zr", 0.3265, 0.4995, 0.6685], ["N", 0.9788, 0.1512, 0.6906], ["Zr", 0.6639, 0.1507, 0.6695], ["Zr", 0.825, 0.0843, 0.8331], ["N", 0.0096, 0.9922, 0.7414], ["O", 0.2572, 0.8248, 0.91], ["O", 0.0085, 0.0061, 0.9619], ["N", 0.466, 0.4697, 0.7512], ["O", 0.9251, 0.4807, 0.7896], ["O", 0.0117, 0.1529, 0.8011], ["O", 0.5854, 0.2465, 0.7814], ["Mg", 0.3053, 0.601, 0.879], ["N", 0.6251, 0.965, 0.8537], ["O", 0.2126, 0.7308, 0.7979], ["Zr", 0.9996, 0.3241, 0.6726], ["O", 0.3099, 0.4402, 0.8604], ["O", 0.8719, 0.3948, 0.9028], ["Mg", 0.6557, 0.1196, 0.7741], ["N", 0.8047, 0.6482, 0.7368], ["O", 0.3317, 0.6601, 0.64], ["O", 0.1897, 0.3292, 0.9615], ["N", 0.7962, 0.858, 0.9045], ["N", 0.7064, 0.5383, 0.7988], ["Mg", 0.6711, 0.6781, 0.661], ["Zr", 0.7241, 0.3663, 0.8106], ["Zr", 0.817, 0.4687, 0.9373], ["O", 0.4874, 0.9442, 0.7845], ["Mg", 0.2555, 0.5766, 0.7839], ["O", 0.3437, 0.3328, 0.9142], ["N", 0.6627, 0.3388, 0.6431], ["Zr", 0.3359, 0.5043, 0.9383], ["Mg", 0.5632, 0.1133, 0.8668], ["O", 0.1428, 0.4456, 0.754], ["N", 0.3175, 0.3228, 0.6921], ["Mg", 0.9932, 0.8337, 0.6565], ["O", 0.6137, 0.6146, 0.8489], ["N", 0.6642, 0.3238, 0.9589], ["Zr", 0.8968, 0.637, 0.7732], ["O", 0.2234, 0.0034, 0.7912], ["Mg", 0.4316, 0.2549, 0.7641], ["Zr", 0.992, 0.0255, 0.8781], ["O", 0.8266, 0.1651, 0.6414], ["N", 0.178, 0.1013, 0.8532], ["O", 0.0004, 0.5244, 0.9595], ["O", 0.9953, 0.999, 0.639], ["O", 0.6485, 0.3059, 0.8507], ["O", 0.8148, 0.1378, 0.7509], ["O", 0.4865, 0.4901, 0.6407], ["O", 0.3251, 0.1611, 0.6412], ["O", 0.9979, 0.1592, 0.9171], ["Mg", 0.1642, 0.6638, 0.6629], ["O", 0.9996, 0.6833, 0.6837], ["O", 0.3861, 0.0098, 0.8436], ["O", 0.7003, 0.841, 0.9606], ["O", 0.6519, 0.508, 0.6868], ["Zr", 0.6162, 0.6145, 0.7246], ["N", 0.1212, 0.9874, 0.9098], ["O", 0.993, 0.501, 0.6417], ["Mg", 0.9769, 0.3117, 0.7805], ["Zr", 0.2633, 0.9732, 0.8802], ["Zr", 0.1785, 0.2806, 0.8348], ["Zr", 0.8338, 0.0213, 0.7218], ["Zr", 0.0903, 0.5974, 0.8279], ["O", 0.3342, 0.1535, 0.9598], ["O", 0.8263, 0.6627, 0.6392], ["Mg", 0.2706, 0.4147, 0.7299], ["Zr", 0.5044, 0.5086, 0.7973], ["Zr", 0.3199, 0.9798, 0.6677], ["O", 0.6425, 0.8093, 0.7386], ["O", 0.8275, 0.3354, 0.6876], ["N", 0.6618, 0.9882, 0.6902], ["N", 0.8452, 0.9066, 0.8447], ["O", 0.5036, 0.6617, 0.6887], ["N", 0.354, 0.3102, 0.8065], ["N", 0.5121, 0.5199, 0.9586], ["O", 0.3439, 0.8287, 0.6844], ["O", 0.1574, 0.3336, 0.6418], ["O", 0.1819, 0.5073, 0.911], ["Mg", 0.8288, 0.9869, 0.6606], ["O", 0.1261, 0.4432, 0.8156], ["Mg", 0.8115, 0.6988, 0.8311], ["Zr", 0.6714, 0.6758, 0.9315], ["O", 0.9103, 0.5829, 0.845], ["Mg", 0.5045, 0.3322, 0.9379], ["Mg", 0.3298, 0.1254, 0.823], ["O", 0.5102, 0.9879, 0.9615], ["Mg", 0.4905, 0.8176, 0.7119], ["N", 0.494, 0.6316, 0.9022], ["Mg", 0.5175, 0.7977, 0.7695], ["Mg", 0.5026, 0.8322, 0.6566], ["Mg", 0.0057, 0.3274, 0.8986], ["Mg", 0.7821, 0.456, 0.8752], ["O", 0.3368, 0.0764, 0.741], ["Zr", 0.977, 0.8043, 0.7172], ["N", 0.1701, 0.5031, 0.6913], ["N", 0.6695, 0.5016, 0.9071], ["Zr", 0.0427, 0.9985, 0.7849], ["O", 0.3158, 0.6488, 0.9614], ["O", 0.2567, 0.7033, 0.8528], ["Zr", 0.6633, 0.8113, 0.8698], ["N", 0.9804, 0.2019, 0.8607], ["Zr", 0.8254, 0.5023, 0.6665], ["Zr", 0.1732, 0.1632, 0.9339], ["Zr", 0.4858, 0.3272, 0.6675], ["Mg", 0.0184, 0.848, 0.9426], ["Mg", 0.1564, 0.6059, 0.729], ["O", 0.1523, 0.9833, 0.686], ["O", 0.1725, 0.8345, 0.9611], ["Mg", 0.8464, 0.9926, 0.938], ["O", 0.498, 0.0015, 0.64], ["N", 0.0914, 0.7488, 0.7453], ["Mg", 0.4151, 0.862, 0.8266], ["O", 0.4875, 0.1551, 0.6855], ["O", 0.8454, 0.6725, 0.9564], ["O", 0.8362, 0.8285, 0.6872], ["O", 0.6643, 0.8294, 0.6389], ["O", 0.4471, 0.6578, 0.7988], ["Mg", 0.2058, 0.112, 0.7187], ["Zr", 0.4935, 0.4711, 0.8801], ["Mg", 0.1461, 0.1549, 0.6624], ["O", 0.7923, 0.2136, 0.8059], ["O", 0.1702, 0.8345, 0.6392], ["O", 0.9379, 0.802, 0.7981], ["Mg", 0.1731, 0.6593, 0.9372]]}, "definitions": "The barrier for holes is the channel's valence edge less the insulator's, and that for electrons is the insulator's conduction edge less the channel's. By our own rule, the glass's valence edge passes over one filled level for every 20 anions, which in oxides usually puts it 0.2 to 0.7 eV under the highest, and with nitrogen can put it further. Its conduction edge passes over up to as many empty levels that are spread over fewer than ten atoms.", "run_times": ["r²SCAN and HSE06 on the channel's crystal (4 atoms): 11 s on 16 vCPUs (Intel Xeon).", "melt, quench and vibrations of the glass with PET-MAD, 6 runs (115 atoms): 2,137 to 2,238 s each on 4 vCPUs (AMD EPYC).", "r²SCAN relaxation of the glass in the DFT code, 6 runs (115 atoms): 210 to 1,038 s each on 16 vCPUs (AMD EPYC, Intel Xeon).", "levels of the glass in the DFT code, once with HSE06 and twice with dielectric-dependent PBE0, 6 runs (115 atoms): 276 to 487 s each on 16 vCPUs (AMD EPYC, Intel Xeon).", "melt and quench of the insulator on the channel with PET-MAD, 10 runs (296 atoms): 733 to 1,721 s each on 16 vCPUs (AMD EPYC, Intel Xeon).", "r²SCAN relaxation of the stack in the DFT code, 10 runs (386 atoms): 341 to 924 s each on 16 vCPUs (AMD EPYC, Intel Xeon)."]}